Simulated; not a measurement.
{"material": "Cu(111) on BN(110) (zinc blende structure)", "family": "metal films on covalent crystals", "design": {"metal": "Cu(111)", "substrate": "cBN(110)"}, "interface": "Cu(111) on BN(110) (zinc blende structure)", "metal_structure": "fcc", "model": "A clean film on a clean face, at 0 K. It is strained to a common cell with at least six of its atoms to a layer, and never to a smaller one or a multiple of that, even where the two lattices match, so it usually meets the face at many different sites. The work of adhesion is the work to part them, or twice the metal's surface energy if that is less. The contact angle follows from it by the Young–Dupré equation.", "method": "r²SCAN+rVV10 with PAW at 450 eV, in the DFT code. The learned potential PET-MAD searched for the face's reconstruction and the film's placing, and DFT relaxed the lowest that it found, with the ceramic's lower half held and the film's outer layers rigid. There is no dipole correction. Each material's crystal and surface energy, and an insulator's band edges, were calculated once beforehand, and aren't among this design's timed runs.", "check_against_measurements": {"summary": "This method failed its check. The work of adhesion was compared with published wetting, mostly read at second hand. Nearly all is of liquid drops, whose works were divided by 0.78, the median ratio of the liquids' measured tensions to the calculated surface energies. On 27 pairs, changes were 0.65 J/m² off, where 0.45 was allowed and predicting none gives 0.61, and the values were 0.7 J/m² too high on average, perhaps because the measured faces were oxidised. Changes of metal on one crystal were 0.44 off, against 0.70, and changes of crystal 0.92, against 0.36. The angle was not scored, and the height and the barrier are unchecked. Only six of the listed crystals were compared, and no film of Sb, Bi or a compound.", "properties": {}}, "work_of_adhesion_J_per_m2": 1.08, "work_to_part_J_per_m2": 1.08, "work_to_part_before_sides_relax_J_per_m2": 1.69, "work_to_part_by_PET_MAD_J_per_m2": 0.76, "given_back_as_sides_relax_J_per_m2": {"film": 0.09, "ceramic": 0.53}, "contact_angle_degrees": 115, "metal_surface_energy_J_per_m2": 1.85, "ceramic_surface_energy_mean_of_both_faces_J_per_m2": 3.31, "first_layer_above_highest_ceramic_atom_angstrom": 1.93, "first_layer_to_nearest_ceramic_atom": {"Cu–B": {"least_angstrom": 2.18, "mean_angstrom": 2.41, "film_atoms": 10, "film_atoms_near_the_least": 7, "near_means_within_angstrom": 0.35}, "Cu–N": {"least_angstrom": 2.0, "mean_angstrom": 2.29, "film_atoms": 10, "film_atoms_near_the_least": 6, "near_means_within_angstrom": 0.35}}, "in_the_top_angstrom_of_a_cell_of_the_bare_face": "1 N and 1 B", "area_angstrom2": 55.2, "film_principal_strains": [0.0129, -0.0076], "angle_as_laid_between_film_shortest_in_plane_bond_and_face_shortest_repeat_degrees": 25.2, "k_mesh": [6, 2, 1], "electron_barrier_with_HSE06_edges_eV": 2.67, "ceramic_HSE06_gap_on_its_mesh_eV": 5.8, "barrier_range_over_the_middle_atoms_eV": 0.26, "barrier_definition": "The bulk's HSE06 conduction edge, lined up on the electrostatic potential at the slab's middle atoms, less the slab's r²SCAN+rVV10 Fermi level. The range is the span of those atoms' line-ups. That span is between single sites of a thin, relaxed slab, and isn't the mean's error. In 173 test designs the innermost atoms alone moved the mean by at most about 0.25 eV.", "bulk_HSE06_and_r2SCAN_edges_seconds_on_16_CPUs": 7, "structure_relaxed_by_PET_MAD": {"cell_angstrom": [[2.55, 3.607, 0.0], [-10.201, 7.213, 0.0], [0.0, 0.0, 26.815]], "elements": ["B", "B", "B", "B", "B", "B", "N", "N", "N", "N", "N", "N", "B", "B", "B", "B", "B", "B", "N", "N", "N", "N", "N", "N", "B", "B", "B", "B", "B", "B", "N", "N", "N", "N", "N", "N", "B", "B", "B", "B", "B", "B", "N", "N", "N", "N", "N", "N", "B", "B", "B", "B", "B", "B", "N", "N", "N", "N", "N", "N", "B", "B", "B", "B", "B", "B", "N", "N", "N", "N", "N", "N", "B", "B", "B", "B", "B", "B", "N", "N", "N", "N", "N", "N", "Cu", "Cu", "Cu", "Cu", "Cu", "Cu", "Cu", "Cu", "Cu", "Cu", "Cu", "Cu", "Cu", "Cu", "Cu", "Cu", "Cu", "Cu", "Cu", "Cu", "Cu", "Cu", "Cu", "Cu", "Cu", "Cu", "Cu", "Cu", "Cu", "Cu", "Cu", "Cu", "Cu", "Cu", "Cu", "Cu", "Cu", "Cu", "Cu", "Cu"], "positions_angstrom": [[-6.375, 8.829, 5.712], [-3.825, 5.222, 5.712], [-6.375, 5.222, 5.712], [-1.275, 5.222, 5.712], [-8.925, 8.829, 5.712], [-1.275, 1.615, 5.712], [-7.65, 8.166, 5.5], [-5.1, 4.559, 5.5], [-5.1, 8.166, 5.5], [-2.55, 4.559, 5.5], [0.0, 0.953, 5.5], [0.0, 4.559, 5.5], [-7.651, 7.201, 6.72], [-2.55, 7.201, 6.72], [-5.1, 7.201, 6.72], [-2.55, 3.594, 6.72], [-7.651, 10.807, 6.72], [0.0, 3.594, 6.72], [-8.926, 6.325, 6.745], [-3.825, 6.325, 6.745], [-6.375, 6.325, 6.745], [-3.825, 2.718, 6.745], [1.275, 2.718, 6.745], [-1.275, 2.718, 6.745], [-6.376, 9.006, 8.065], [-3.825, 5.4, 8.065], [-6.376, 5.4, 8.065], [-1.275, 5.4, 8.065], [-8.926, 9.006, 8.065], [-1.275, 1.793, 8.065], [-7.651, 8.108, 8.053], [-5.1, 4.502, 8.053], [-5.1, 8.108, 8.053], [-2.55, 4.502, 8.053], [0.0, 0.895, 8.053], [0.0, 4.502, 8.053], [-7.651, 7.213, 9.327], [-5.101, 3.607, 9.327], [-5.101, 7.213, 9.327], [-2.55, 3.607, 9.327], [0.0, 0.0, 9.327], [0.0, 3.607, 9.327], [-8.926, 6.312, 9.327], [-3.826, 6.312, 9.327], [-6.376, 6.312, 9.327], [-3.826, 2.705, 9.327], [1.275, 2.705, 9.327], [-1.275, 2.705, 9.327], [-6.376, 9.014, 10.584], [-3.824, 5.408, 10.581], [-6.374, 5.409, 10.584], [-1.275, 5.407, 10.581], [-8.928, 9.012, 10.586], [-1.276, 1.799, 10.583], [-7.65, 8.116, 10.614], [-5.101, 4.512, 10.61], [-5.1, 8.119, 10.611], [-2.55, 4.512, 10.606], [-0.002, 0.901, 10.611], [-0.0, 4.508, 10.614], [-7.649, 7.211, 11.893], [-2.546, 7.21, 11.878], [-5.094, 7.214, 11.889], [-2.552, 3.608, 11.882], [-7.658, 10.814, 11.889], [-0.004, 3.6, 11.891], [-8.927, 6.339, 11.913], [-3.824, 6.339, 11.905], [-6.367, 6.34, 11.913], [-3.825, 2.734, 11.899], [1.27, 2.723, 11.916], [-1.278, 2.732, 11.907], [-6.37, 8.901, 13.0], [-3.822, 5.291, 12.99], [-6.363, 5.287, 12.991], [-1.28, 5.298, 12.984], [-8.929, 8.882, 13.0], [-1.284, 1.685, 12.988], [-7.642, 8.16, 13.153], [-5.09, 4.545, 13.156], [-5.088, 8.177, 13.126], [-2.549, 4.566, 13.117], [-0.019, 0.945, 13.14], [-0.01, 4.568, 13.143], [-0.027, 7.942, 15.141], [-0.232, 5.461, 15.111], [-2.108, 9.382, 15.174], [-2.366, 6.868, 15.045], [-4.192, 10.772, 15.119], [-4.475, 8.271, 15.153], [-6.086, 12.36, 15.24], [-6.393, 9.757, 15.288], [-8.129, 13.767, 15.158], [-8.31, 11.222, 15.113], [-1.736, 5.558, 17.143], [0.561, 6.644, 17.173], [-3.782, 6.971, 17.176], [-1.486, 8.056, 17.199], [-5.838, 8.395, 17.242], [-3.559, 9.485, 17.174], [-7.873, 9.908, 17.244], [-5.564, 10.969, 17.256], [-9.882, 11.346, 17.194], [-7.61, 12.419, 17.209], [-0.909, 6.737, 19.259], [-1.164, 4.212, 19.259], [-2.949, 8.18, 19.259], [-3.204, 5.655, 19.259], [-4.99, 9.622, 19.259], [-5.245, 7.098, 19.259], [-7.03, 11.065, 19.259], [-7.285, 8.54, 19.259], [-9.07, 12.508, 19.259], [-9.325, 9.983, 19.259], [-0.059, 7.939, 21.314], [-0.314, 5.415, 21.314], [-2.099, 9.382, 21.314], [-2.354, 6.857, 21.314], [-4.14, 10.825, 21.314], [-4.394, 8.3, 21.314], [-6.18, 12.267, 21.314], [-6.435, 9.743, 21.314], [-8.22, 13.71, 21.314], [-8.475, 11.185, 21.314]]}, "structure_relaxed_by_DFT": {"cell_angstrom": [[2.55, 3.607, 0.0], [-10.201, 7.213, 0.0], [0.0, 0.0, 26.815]], "elements": ["B", "B", "B", "B", "B", "B", "N", "N", "N", "N", "N", "N", "B", "B", "B", "B", "B", "B", "N", "N", "N", "N", "N", "N", "B", "B", "B", "B", "B", "B", "N", "N", "N", "N", "N", "N", "B", "B", "B", "B", "B", "B", "N", "N", "N", "N", "N", "N", "B", "B", "B", "B", "B", "B", "N", "N", "N", "N", "N", "N", "B", "B", "B", "B", "B", "B", "N", "N", "N", "N", "N", "N", "B", "B", "B", "B", "B", "B", "N", "N", "N", "N", "N", "N", "Cu", "Cu", "Cu", "Cu", "Cu", "Cu", "Cu", "Cu", "Cu", "Cu", "Cu", "Cu", "Cu", "Cu", "Cu", "Cu", "Cu", "Cu", "Cu", "Cu", "Cu", "Cu", "Cu", "Cu", "Cu", "Cu", "Cu", "Cu", "Cu", "Cu", "Cu", "Cu", "Cu", "Cu", "Cu", "Cu", "Cu", "Cu", "Cu", "Cu"], "positions_angstrom": [[-6.375, 8.829, 5.712], [-3.825, 5.222, 5.712], [-6.375, 5.222, 5.712], [-1.275, 5.222, 5.712], [-8.925, 8.829, 5.712], [-1.275, 1.615, 5.712], [-7.65, 8.166, 5.5], [-5.1, 4.559, 5.5], [-5.1, 8.166, 5.5], [-2.55, 4.559, 5.5], [0.0, 0.953, 5.5], [0.0, 4.559, 5.5], [-7.651, 7.201, 6.72], [-2.55, 7.201, 6.72], [-5.1, 7.201, 6.72], [-2.55, 3.594, 6.72], [-7.651, 10.807, 6.72], [0.0, 3.594, 6.72], [-8.926, 6.325, 6.745], [-3.825, 6.325, 6.745], [-6.375, 6.325, 6.745], [-3.825, 2.718, 6.745], [1.275, 2.718, 6.745], [-1.275, 2.718, 6.745], [-6.376, 9.006, 8.065], [-3.825, 5.4, 8.065], [-6.376, 5.4, 8.065], [-1.275, 5.4, 8.065], [-8.926, 9.006, 8.065], [-1.275, 1.793, 8.065], [-7.651, 8.108, 8.053], [-5.1, 4.502, 8.053], [-5.1, 8.108, 8.053], [-2.55, 4.502, 8.053], [0.0, 0.895, 8.053], [0.0, 4.502, 8.053], [-7.651, 7.213, 9.327], [-5.101, 3.607, 9.327], [-5.101, 7.213, 9.327], [-2.55, 3.607, 9.327], [0.0, 0.0, 9.327], [0.0, 3.607, 9.327], [-8.926, 6.312, 9.327], [-3.826, 6.312, 9.327], [-6.376, 6.312, 9.327], [-3.826, 2.705, 9.327], [1.275, 2.705, 9.327], [-1.275, 2.705, 9.327], [-6.375, 9.009, 10.603], [-3.823, 5.403, 10.596], [-6.374, 5.405, 10.599], [-1.274, 5.401, 10.596], [-8.929, 9.005, 10.603], [-1.276, 1.793, 10.602], [-7.65, 8.111, 10.607], [-5.1, 4.507, 10.601], [-5.098, 8.115, 10.602], [-2.55, 4.505, 10.596], [-0.003, 0.894, 10.604], [-0.0, 4.502, 10.606], [-7.648, 7.2, 11.907], [-2.544, 7.202, 11.889], [-5.09, 7.205, 11.902], [-2.551, 3.592, 11.891], [-7.659, 10.799, 11.903], [-0.008, 3.588, 11.907], [-8.926, 6.326, 11.903], [-3.822, 6.326, 11.893], [-6.364, 6.328, 11.899], [-3.824, 2.72, 11.884], [1.27, 2.706, 11.908], [-1.28, 2.715, 11.897], [-6.365, 8.92, 13.06], [-3.812, 5.305, 13.036], [-6.359, 5.309, 13.043], [-1.288, 5.314, 13.029], [-8.933, 8.893, 13.052], [-1.286, 1.706, 13.061], [-7.635, 8.138, 13.136], [-5.084, 4.526, 13.129], [-5.082, 8.164, 13.101], [-2.551, 4.548, 13.082], [-0.021, 0.922, 13.113], [-0.019, 4.547, 13.123], [-0.042, 7.96, 15.07], [-0.216, 5.506, 15.043], [-2.155, 9.395, 15.086], [-2.391, 6.861, 14.914], [-4.239, 10.766, 14.984], [-4.517, 8.253, 15.09], [-6.098, 12.376, 15.209], [-6.423, 9.761, 15.202], [-8.126, 13.793, 15.01], [-8.314, 11.232, 15.038], [-1.739, 5.567, 17.052], [0.568, 6.656, 17.087], [-3.79, 6.965, 17.088], [-1.503, 8.056, 17.101], [-5.869, 8.386, 17.146], [-3.582, 9.486, 17.074], [-7.873, 9.92, 17.171], [-5.58, 10.963, 17.162], [-9.886, 11.343, 17.096], [-7.623, 12.435, 17.126], [-0.91, 6.746, 19.158], [-1.165, 4.221, 19.158], [-2.95, 8.189, 19.158], [-3.205, 5.664, 19.158], [-4.99, 9.631, 19.158], [-5.246, 7.107, 19.158], [-7.031, 11.074, 19.158], [-7.286, 8.549, 19.158], [-9.071, 12.517, 19.158], [-9.326, 9.992, 19.158], [-0.06, 7.948, 21.214], [-0.315, 5.424, 21.214], [-2.1, 9.391, 21.214], [-2.355, 6.866, 21.214], [-4.14, 10.834, 21.214], [-4.395, 8.309, 21.214], [-6.181, 12.276, 21.214], [-6.436, 9.752, 21.214], [-8.221, 13.719, 21.214], [-8.476, 11.194, 21.214]]}, "run_times": ["search of a film's placings with PET-MAD (124 atoms): 71 s on 16 vCPUs (AMD EPYC).", "r²SCAN+rVV10 relaxation of a slab, 5 runs (40 to 124 atoms): 36 to 231 s each on 16 vCPUs (Intel Xeon).", "r²SCAN+rVV10 levels of a slab (124 atoms): 52 s on 16 vCPUs (AMD EPYC)."]}